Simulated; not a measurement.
{"material": "amorphous SiO₂/largely crystalline HfO₂ with an oxide layer of 50% Mg and 50% Rb", "family": "dipole layers between amorphous silica and largely crystalline hafnia", "design": {"dopant": "Rb", "codopant": "Mg", "share": 50}, "added_cations_1e14_per_cm2": {"Mg": 3.63, "Rb": 3.63}, "method": "Learned potentials made this structure. NEP89 quenched the two films, and PET-MAD relaxed them, and then, with every mass set to 25 u, melted the middle of the stack at 5000 K, held it at 3200 K for 4.5 ps, cooled it to 1400 K in 9 ps and then to 100 K, and relaxed it. r²SCAN at 500 eV (PAW, Γ point, dipole correction) then relaxed it for up to 12 steps, towards 0.12 eV/Å. Atoms tagged 0 stayed where the potentials put them, and those tagged 2 moved as one body. The undoped stacks' and crystalline oxides' values were calculated beforehand in the DFT code, with the same PAW files. A threshold shift is the vacuum step of a blank, which is the same stack with a layer of HfO₂, less this stack's.", "check_against_measurements": "This method missed its check: for six elements, differences between mean shifts were 0.32 V off, where 0.25 was allowed and predicting no change gives 0.44. That supports a large change's direction, and not its size. The other quantities are unchecked. No measured shift was compared for Rb.", "limits": "There is no silicon channel, gate metal or fixed charge, and the layer was put at the interface by hand. The potentials have no explicit long-range electrostatics. PET-MAD's energies favour large dipoles more than r²SCAN's do, so it probably exaggerates differences between layers. The slab's free faces can set its gap. The melt's height is fixed by an assumed volume for each oxide, which the added thickness mostly repeats.", "note": "This is one small glass. Its step scatters from glass to glass by 0.6 to 1.2 V, depending on the layer, so only the mean of many is a prediction. A state's shares are as the DFT code divides it among the atoms, and another division would give other shares.", "zero_of_the_shifts": "The blank only adds HfO₂ to HfO₂, which should shift nothing, yet its vacuum step lies 0.26 ± 0.05 V from that of the stack with no layer, for an unknown cause. So the zero of these shifts is unsure by about that much, and those from the blank were mostly more negative than the measured ones.", "threshold_shift_of_all_cells_V": {"mean": -1.329, "standard_error": 0.092, "cells": 126, "mean_from_the_stack_with_no_layer": -1.071}, "r2SCAN": {"vacuum_step_hafnia_less_silica_eV": 0.4, "slab_gap_eV": 3.653, "highest_filled_state_shares": {"O": 0.94, "Si": 0.0, "Hf": 0.05, "Rb": 0.0, "Mg": 0.0}, "lowest_empty_state_shares": {"O": 0.69, "Si": 0.24, "Hf": 0.01, "Rb": 0.03, "Mg": 0.02}, "threshold_shift_V": -1.407, "largest_force_left_eV_per_angstrom": 0.068, "dopants": {"Mg": {"effective_coordination_number": 4.0, "oxygen_bond_angstrom": 1.991, "share_of_its_oxygens_on_Si": 0.43, "share_of_its_oxygens_on_Hf": 0.57}, "Rb": {"effective_coordination_number": 6.53, "oxygen_bond_angstrom": 2.966, "share_of_its_oxygens_on_Si": 0.39, "share_of_its_oxygens_on_Hf": 0.61}}, "Si_O_Si_bridges": 46, "oxygens_on_one_Si": 4, "O_O_bonds": 0}, "structure_from_the_learned_potentials": {"cell_angstrom": [10.5, 10.5, 29.0], "elements": "O Si O Si O O O O O O Si O Si O O O O Si O Si O O O Si O O Si O O O O Si Si Si O O Si O Si O O O O O O O Si Si Si O Si O Si Si O Si O O O O Si O Si Si O O O O O O Si O O Hf O O Hf Hf Hf Hf O Hf O O Hf O Hf Hf Hf Hf O Hf O O O Hf O O Hf Hf O O O O O O O O O O O Hf Hf O O O O O Hf O Hf Hf O Hf Hf O O O Hf O O O O O O O Hf O O O O O O O Rb O O Rb Rb O Mg O Rb Mg Mg O Mg O", "tags": "01110011101001001010010001100110000011100011000111010000011110111111101121121222211212222111122112211222212212121121222121121112222112111112121111111111111111", "positions_angstrom": [[3.092, 1.121, 7.721], [0.796, 9.42, 12.978], [5.29, 5.884, 9.983], [5.933, 9.116, 10.99], [2.183, 6.984, 5.93], [3.866, 6.94, 7.97], [1.688, 2.202, 9.726], [10.312, 7.362, 10.602], [5.83, 2.186, 12.877], [9.058, 6.115, 8.639], [2.886, 9.983, 10.978], [5.565, 9.463, 7.562], [1.804, 0.98, 8.686], [0.489, 4.938, 10.1], [3.583, 2.873, 5.907], [0.832, 9.074, 6.568], [9.43, 1.588, 10.136], [8.568, 6.41, 7.128], [2.022, 10.139, 9.626], [7.041, 9.083, 8.124], [3.903, 4.361, 8.204], [0.024, 7.988, 13.212], [1.005, 6.893, 8.241], [4.42, 4.039, 6.69], [9.868, 6.897, 6.239], [6.032, 7.721, 11.781], [6.818, 1.394, 11.947], [9.535, 0.22, 5.56], [8.294, 2.97, 8.189], [0.491, 2.169, 12.152], [4.357, 9.425, 10.668], [8.001, 0.454, 6.093], [0.483, 0.132, 6.295], [3.167, 1.306, 6.116], [6.786, 10.088, 5.355], [8.024, 4.979, 6.506], [1.816, 5.072, 11.062], [6.502, 5.182, 12.227], [8.055, 4.632, 12.316], [7.524, 7.674, 7.37], [7.779, 2.079, 5.914], [0.487, 0.898, 7.742], [6.92, 9.007, 9.719], [9.09, 5.9, 12.474], [7.997, 10.326, 7.622], [5.934, 3.531, 6.896], [3.774, 6.914, 6.326], [8.228, 2.658, 9.806], [1.896, 2.238, 11.329], [2.201, 8.962, 12.112], [7.532, 3.424, 6.838], [4.086, 6.05, 12.403], [3.947, 5.738, 9.077], [5.308, 9.598, 5.965], [4.627, 8.132, 5.614], [0.841, 7.464, 6.717], [4.285, 0.281, 5.548], [6.883, 1.9, 10.37], [6.408, 10.303, 11.964], [10.371, 10.219, 11.911], [9.761, 1.2, 11.673], [4.343, 5.45, 5.862], [10.48, 6.315, 9.349], [5.415, 6.213, 11.588], [8.402, 3.91, 10.875], [1.288, 6.0, 12.331], [2.472, 3.715, 11.624], [2.751, 5.939, 10.112], [8.391, 1.349, 12.519], [1.712, 0.873, 5.483], [10.341, 6.815, 12.122], [7.982, 3.896, 13.722], [3.738, 3.149, 21.638], [3.62, 5.869, 16.153], [5.734, 1.312, 16.297], [8.938, 8.395, 23.593], [1.363, 8.38, 18.378], [10.235, 3.144, 23.221], [2.324, 8.397, 22.12], [4.987, 3.145, 23.223], [6.459, 10.145, 21.831], [6.65, 1.556, 18.007], [3.369, 7.444, 15.011], [8.987, 6.644, 21.635], [8.994, 10.171, 19.495], [8.938, 1.397, 23.593], [10.235, 6.644, 23.221], [10.236, 10.144, 23.222], [7.572, 1.394, 22.117], [1.364, 4.943, 18.267], [10.308, 4.909, 19.656], [4.076, 3.156, 19.573], [2.816, 3.303, 18.06], [8.987, 10.143, 21.636], [3.689, 8.397, 23.596], [6.636, 4.902, 18.395], [3.116, 9.573, 17.765], [3.689, 4.901, 23.597], [2.323, 4.898, 22.121], [4.104, 6.639, 19.516], [2.721, 6.706, 18.022], [0.879, 4.895, 23.643], [3.689, 1.398, 23.596], [8.938, 4.896, 23.594], [1.21, 6.646, 21.832], [10.33, 8.576, 19.62], [8.989, 3.145, 21.635], [6.132, 8.394, 23.641], [0.202, 6.732, 17.945], [6.46, 3.144, 21.832], [7.967, 6.337, 17.861], [4.986, 10.144, 23.222], [1.47, 1.573, 18.133], [7.898, 8.401, 19.988], [6.131, 1.394, 23.644], [5.11, 8.366, 19.484], [1.209, 3.145, 21.834], [1.21, 10.147, 21.833], [7.573, 4.894, 22.118], [0.238, 3.173, 17.855], [2.322, 1.396, 22.122], [9.156, 6.729, 19.442], [7.834, 4.884, 20.025], [7.572, 8.395, 22.118], [3.992, 9.975, 19.52], [2.611, 4.913, 19.979], [10.318, 1.296, 19.485], [3.738, 10.146, 21.638], [4.986, 6.644, 23.221], [6.459, 6.644, 21.831], [3.738, 6.648, 21.637], [5.19, 4.932, 19.902], [7.805, 1.462, 20.003], [0.88, 8.395, 23.645], [7.938, 3.225, 17.912], [2.603, 1.367, 19.869], [9.288, 3.11, 19.479], [5.389, 3.3, 17.984], [5.129, 6.127, 17.616], [0.88, 1.394, 23.645], [1.838, 5.066, 16.258], [6.131, 4.894, 23.643], [5.112, 1.16, 19.306], [2.541, 8.394, 20.037], [6.431, 8.465, 17.002], [2.866, 0.97, 11.714], [0.666, 10.127, 17.483], [9.583, 5.507, 15.622], [9.242, 1.5, 15.485], [4.61, 4.292, 15.291], [4.128, 2.646, 16.45], [1.209, 10.073, 14.331], [4.562, 0.091, 14.205], [5.921, 3.815, 13.915], [2.063, 10.127, 16.067], [7.995, 0.041, 17.796], [2.826, 7.155, 13.222], [2.507, 1.439, 16.367]]}, "structure_after_r2SCAN": {"cell_angstrom": [10.5, 10.5, 29.0], "elements": "O Si O Si O O O O O O Si O Si O O O O Si O Si O O O Si O O Si O O O O Si Si Si O O Si O Si O O O O O O O Si Si Si O Si O Si Si O Si O O O O Si O Si Si O O O O O O Si O O Hf O O Hf Hf Hf Hf O Hf O O Hf O Hf Hf Hf Hf O Hf O O O Hf O O Hf Hf O O O O O O O O O O O Hf Hf O O O O O Hf O Hf Hf O Hf Hf O O O Hf O O O O O O O Hf O O O O O O O Rb O O Rb Rb O Mg O Rb Mg Mg O Mg O", "tags": "01110011101001001010010001100110000011100011000111010000011110111111101121121222211212222111122112211222212212121121222121121112222112111112121111111111111111", "positions_angstrom": [[3.092, 1.121, 7.721], [0.783, 9.454, 12.899], [5.305, 5.874, 9.94], [5.927, 9.104, 10.984], [2.183, 6.984, 5.93], [3.866, 6.94, 7.97], [1.698, 2.212, 9.71], [10.308, 7.383, 10.584], [5.88, 2.201, 12.84], [9.058, 6.115, 8.639], [2.9, 10.0, 10.947], [5.565, 9.463, 7.562], [1.804, 0.98, 8.686], [0.495, 4.952, 10.121], [3.583, 2.873, 5.907], [0.832, 9.074, 6.568], [9.453, 1.586, 10.074], [8.568, 6.41, 7.128], [2.028, 10.135, 9.596], [7.041, 9.083, 8.124], [3.903, 4.361, 8.204], [0.011, 8.035, 13.182], [1.005, 6.893, 8.241], [4.42, 4.039, 6.69], [9.868, 6.897, 6.239], [5.987, 7.712, 11.763], [6.832, 1.384, 11.91], [9.535, 0.22, 5.56], [8.294, 2.97, 8.189], [0.491, 2.147, 12.12], [4.362, 9.436, 10.623], [8.001, 0.454, 6.093], [0.483, 0.132, 6.295], [3.167, 1.306, 6.116], [6.786, 10.088, 5.355], [8.024, 4.979, 6.506], [1.841, 5.097, 11.079], [6.57, 5.218, 12.146], [8.062, 4.63, 12.308], [7.524, 7.674, 7.37], [7.779, 2.079, 5.914], [0.487, 0.898, 7.742], [6.921, 8.996, 9.711], [9.116, 5.901, 12.452], [7.997, 10.326, 7.622], [5.934, 3.531, 6.896], [3.774, 6.914, 6.326], [8.24, 2.654, 9.801], [1.905, 2.25, 11.317], [2.192, 8.98, 12.054], [7.532, 3.424, 6.838], [4.038, 6.008, 12.268], [3.947, 5.738, 9.077], [5.308, 9.598, 5.965], [4.627, 8.132, 5.614], [0.841, 7.464, 6.717], [4.285, 0.281, 5.548], [6.901, 1.87, 10.327], [6.41, 10.293, 11.946], [10.382, 10.196, 11.774], [9.774, 1.182, 11.603], [4.343, 5.45, 5.862], [10.482, 6.313, 9.358], [5.428, 6.175, 11.562], [8.428, 3.886, 10.871], [1.307, 6.056, 12.315], [2.465, 3.723, 11.628], [2.724, 5.944, 10.061], [8.414, 1.316, 12.456], [1.712, 0.873, 5.483], [10.345, 6.838, 12.107], [8.072, 3.887, 13.71], [3.852, 3.718, 21.33], [3.806, 6.314, 15.9], [5.957, 2.112, 15.832], [9.053, 8.964, 23.284], [1.465, 8.915, 18.095], [10.35, 3.713, 22.913], [2.438, 8.966, 21.812], [5.102, 3.714, 22.914], [6.573, 10.714, 21.522], [6.806, 2.142, 17.676], [3.702, 7.826, 14.678], [9.102, 7.213, 21.327], [9.136, 10.732, 19.177], [9.052, 1.966, 23.284], [10.35, 7.213, 22.912], [10.351, 10.713, 22.913], [7.687, 1.964, 21.809], [1.474, 5.516, 17.962], [10.439, 5.484, 19.361], [4.171, 3.751, 19.291], [2.914, 3.843, 17.763], [9.102, 10.712, 21.327], [3.804, 8.966, 23.288], [6.744, 5.457, 18.123], [3.179, 10.111, 17.436], [3.803, 5.47, 23.289], [2.437, 5.467, 21.813], [4.219, 7.208, 19.229], [2.837, 7.242, 17.726], [0.994, 5.464, 23.335], [3.803, 1.967, 23.287], [9.053, 5.465, 23.285], [1.325, 7.216, 21.524], [10.459, 9.123, 19.354], [9.103, 3.714, 21.326], [6.246, 8.963, 23.333], [0.303, 7.292, 17.64], [6.575, 3.713, 21.524], [8.088, 6.872, 17.572], [5.101, 10.713, 22.914], [1.54, 2.144, 17.899], [8.02, 8.985, 19.64], [6.246, 1.963, 23.335], [5.219, 8.932, 19.159], [1.324, 3.714, 21.525], [1.324, 10.716, 21.524], [7.688, 5.464, 21.809], [0.334, 3.744, 17.566], [2.437, 1.965, 21.813], [9.27, 7.297, 19.148], [7.967, 5.434, 19.725], [7.687, 8.964, 21.81], [4.087, 10.518, 19.209], [2.742, 5.456, 19.658], [10.435, 1.894, 19.245], [3.852, 10.715, 21.329], [5.101, 7.213, 22.913], [6.573, 7.213, 21.522], [3.853, 7.217, 21.329], [5.312, 5.51, 19.635], [7.9, 2.045, 19.651], [0.995, 8.964, 23.337], [8.061, 3.814, 17.587], [2.736, 1.935, 19.573], [9.391, 3.704, 19.191], [5.506, 3.843, 17.758], [5.263, 6.681, 17.348], [0.995, 1.963, 23.337], [1.959, 5.615, 15.944], [6.246, 5.463, 23.335], [5.226, 1.625, 18.846], [2.656, 8.936, 19.725], [6.631, 8.963, 16.753], [2.887, 0.983, 11.676], [0.687, 10.706, 17.287], [9.634, 5.774, 15.462], [9.547, 1.913, 15.213], [4.751, 4.701, 15.133], [4.119, 3.161, 16.231], [1.17, 10.217, 14.202], [4.649, 0.17, 14.25], [6.162, 3.484, 14.312], [2.037, 10.684, 15.843], [8.129, 0.618, 17.454], [2.911, 7.247, 13.07], [2.514, 1.979, 16.064]]}, "run_times": ["melt and quench of 2 cells with the learned potential PET-MAD, 64 runs (158 atoms): 4,064 to 5,571 s each on 4 vCPUs (AMD EPYC).", "r²SCAN relaxation, 126 runs (158 atoms): 115 to 1,168 s each on 16 vCPUs (AMD EPYC, Intel Xeon).", "HSE06 single point, 4 runs (158 atoms): 514 to 966 s each on 16 vCPUs (AMD EPYC, Intel Xeon)."]}